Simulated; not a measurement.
{"formula": "Gd4VO4Se4", "space_group": "C2/m", "property": "effective masses", "method": {"name": "r²SCAN without spin–orbit coupling or phonons, as the bare bands' conductivity masses, averaged over each edge's carriers at 300 K", "program": "The DFT code and BoltzTraP2 26.3.1"}, "notes": ["A carrier's mass is the harmonic mean over directions.", "The distance to the next band is the least at one k-point, among the states within 0.1 eV of the edge.", "A density-of-states mass is that of one band with both spins which would hold as many carriers.", "Spin–orbit coupling on its heavy atoms can change the masses markedly.", "The moments are held in their order, which a real crystal may have lost at 300 K. Another order, even of nearly the same energy, can halve or double a heavy mass.", "Values are capped at 50 mₑ. A heavier mass is only rough, and the interpolation's noise can make it far too light.", "Coordinates of k are in the reciprocal axes of the conventional cell.", "The remaining notes are on the crystal's structure and ground state.", "r²SCAN can choose the wrong magnetic order, or give one to a crystal that really has none."], "caution": "Some of these results are doubtful; see the notes after them.", "structure": {"cell": {"a": 15.911, "b": 3.774, "c": 9.574, "beta": 118.22}, "sites": [["Gd", "4i", 0.2228, 0, 0.3226], ["Gd", "4i", 0.4757, 0, 0.6705], ["V", "2a", 0, 0, 0], ["O", "4i", 0.0503, 0, 0.2162], ["O", "4i", 0.318, 0, 0.5917], ["Se", "4i", 0.1161, 0, 0.6327], ["Se", "4i", 0.3812, 0, 0.9836]], "relaxed_in": "r²SCAN", "starting_structure": "a calculated one from the Open Quantum Materials Database"}, "values": {"electron_mass_mₑ": 14, "electron_masses_by_direction_mₑ": {"along b": 7.0, "at 5° from c": 16, "at 5° from the normal to the bc plane": "over 50"}, "electron_density_of_states_mass_mₑ": 8.9, "effective_density_of_conduction_states_at_300_K_per_cm3": 6.6e+20, "conduction_bottom_at": "Γ", "distance_to_the_next_conduction_band_of_its_spin_eV": 0.01, "distance_to_the_conduction_bottom_of_the_other_spin_eV": 0.55, "hole_mass_mₑ": 2.6, "hole_masses_by_direction_mₑ": {"at 9° from the normal to the bc plane": 1.7, "along b": 2.1, "at 9° from c": 9.0}, "hole_density_of_states_mass_mₑ": 5.2, "effective_density_of_valence_states_at_300_K_per_cm3": 3e+20, "valence_top_at": "near k = (1, 0.1, 0)", "distance_to_the_next_valence_band_of_its_spin_eV": 0.01, "distance_to_the_valence_top_of_the_other_spin_eV": 0.03}, "ground_state": {"method": "r²SCAN", "program": "dft", "energy_above_hull_meV_per_atom": 0, "magnetic_order": "ferrimagnetic", "kind_of_order_is_decided_in_this_method": false}, "notes_on_the_results": {"notes": ["Electrons, whose edge lies at Γ: 6.95 mₑ along b, 15.6 at 5° from c and 84 at 5° from the normal to the bc plane, with a harmonic mean of 13.6. Their density-of-states mass, that of one band with both spins which would hold as many carriers as all their valleys do, is 8.87 mₑ. At the edge's own wavevector, the next band of its spin lies 0.11 eV higher. Among the states within 0.1 eV of the edge, that vertical distance falls to about 0.01 eV. The other spin's edge lies about 0.55 eV higher.", "HSE06 puts the conduction bottom at zone-boundary point k = (0.5, 0.5, −0.5), so the electrons' masses may differ from these.", "The gap of these bands, 0.92 eV, is well under HSE06's, 1.84, but HSE06 can overstate the gaps of such compounds, so either may be the nearer.", "The remaining notes are on the crystal's structure and ground state.", "The magnetic order is undecided, since the lowest states are too close to rank with confidence.", "Without a U, the gap in r²SCAN of a compound with moments on an open d shell can be several times too narrow."], "on_the_method": {"known_error": "We have no test on magnets or on bands as narrow as its electrons', whose masses depend strongly on the functional, and whose real carriers often hop as small polarons."}}, "run_times": {"this_property": ["r²SCAN single point with band energies, 7 runs (13 atoms, 144 k-points, spin-polarised): from 12 s (bands at 37 k-points) to 71 s (bands at 320 k-points) on 16 vCPUs, summing to 3.7 min.", "BoltzTraP2, band interpolation and Boltzmann transport (13 atoms, 10 bands, 615 irreducible k-points): 32 s on 4 vCPUs (AMD EPYC).", "Together these used 61 vCPU-minutes."]}}